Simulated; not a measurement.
{"film": "amorphous In–Zn oxide (In:Zn = 1:1)", "defect": "an oxygen vacancy", "method": "Plane-wave PAW DFT in VASP 6.6.1, with the potentials In_d, Ga_d_GW, Zn, O and H, at 450 eV, in a periodic amorphous cell of about 72 metal atoms, made self-consistent at the one k-point (¼, ¼, ¼). Each run begins with a rough one in PBEsol, which in a charged cell gives a BRMIX warning, as it starts from neutral atoms. Every run is a single point at a structure that r²SCAN relaxed in our DFT code, in a cell that a learned potential had quenched. A defect's structure is a minimum from a search about one site. It needn't be the lowest there, nor its charge the stable one. The cell has one defect for about 100 O, and a uniform background cancels any charge. Its O are matched to the perfect film's by the least movement, which also names any vacant site, and a distance from the defect is from the nearest of that site and its H. r²SCAN and LAK are meta-GGAs, and HSE06 is a screened hybrid. A quadrupole coupling, as NMR sees it, is C_Q = eQV_zz/h, where V_zz is the largest principal value in size of the electric field gradient at the nucleus, with the atoms at rest and no spin. η is that tensor's asymmetry, from 0 to 1, and near 1 the sign of C_Q means little. Q is 2.85783 for ²H, −25.58 for ¹⁷O, 772 for ¹¹⁵In, 107 for ⁷¹Ga and 122 for ⁶⁷Zn, in mb (Pyykkö, Mol. Phys. 116, 1328, 2018), the last good to 8%. The cores are frozen, so their polarisation is left out. The atoms described are any H, any hydroxyl's O, the nearest metal to any H on metal and, where electrons are trapped, the nearby metal or pair of metals whose spheres gain most s electrons in r²SCAN. Beside an H, those must also match the metals that hold the electrons in our DFT code. If that leaves no O or no metal, the most changed one is added, which is that within 4 Å whose 1s level the defect moves most, up or down. In, Ga and Zn count as bonded to O within 2.65, 2.35 and 2.5 Å, and to H within 2.45, 2.2 and 2.25, and H to O within 1.3.", "film's_making": "The film is modelled by 7 cubic, periodic and stoichiometric cells of 162 atoms, with no surface and no hydrogen of their own. A learned potential cooled each from a melt, at 10 K/ps from 1,900 to 700 K, at no pressure. 5 more of this film's cells were dropped for beginning to crystallise. r²SCAN relaxed the cells to zero pressure, though a cube keeps a shear stress of about 1 GPa, and aged them: it put a vacancy (neutral, and +2) or a proton at each O, or a hydride beside each metal atom, relaxed, undid that and relaxed again, and kept any form that was over 0.04 eV lower with no O–O or metal–metal bond. A wider search can still find lower ones. A sputtered or ALD film isn't made so, and its structure may differ.", "known_errors": "Against PySCF's r²SCAN with all electrons in 11 small molecules, the gradients at In, Ga and Zn were on average 10 to 12% too small with the usual potentials, and 2 to 4% with semicore ones, which free the next s and p shells. With either they were about 4% too small at O, and 3% too large at H. In four cells of amorphous InGaZnO₄, semicore potentials raised In's by 10%, Ga's by 9% and Zn's by 4%. No value here is corrected for that. In five defects' cells with the usual potentials, a cutoff of 600 eV or four k-points moved an element's in r²SCAN by under 1% on average. No larger cell was tried, and no second code has repeated a film.", "lab_check": "Against seven measured couplings of Zn, Ga and O in crystalline oxides and hydroxides, r²SCAN's median miss was 20%, which misses our bar of 15%, LAK's 20% and HSE06's 18%. r²SCAN's were 20 to 26% too small at three Ga, 43% at the one Zn, and up to 17% too large at three O. With semicore potentials, which we tried afterwards, its median miss was 18%. We found none at In or H, or in a film.", "series": "Quadrupole couplings: oxygen vacancies in amorphous In–Zn oxide (In:Zn = 1:1)", "cell": {"name": "cell 3, site 153", "atoms_with_no_defect": "In36 Zn36 O90", "side_Å": 12.68, "film's_density_g/cm³": 6.32}, "charge": "0", "metals_about_the_vacant_site_in_the_perfect_film": "In3Zn", "atoms_within_4_Å_of_the_defect_or_described_below,_by_their_numbers_in_this_cell,_xyz_in_Å": "the vacant site: 0.00 0.00 0.00; In 12: -1.33 0.01 1.43; In 8: -1.46 -1.50 -1.12; Zn 68: 1.13 1.83 1.39; O 157: 0.39 -1.82 -2.08; In 10: 2.24 -1.20 -1.24; O 81: -2.36 1.66 0.27; O 122: 0.27 2.55 -1.50; O 155: 2.07 0.29 2.18; O 124: 2.02 -2.39 0.43; O 125: 2.37 0.64 -2.11; Zn 51: 0.50 1.46 -3.02; Zn 63: -1.66 2.55 -1.51; O 158: -2.87 -0.23 -1.83; O 110: -2.34 -2.51 0.51; O 140: -0.35 2.92 1.87; O 84: -0.79 0.35 3.48; Zn 48: 0.85 -0.91 3.42; O 128: 2.45 2.81 0.35", "about_this_form": ["In r²SCAN this form's highest filled level lies 0.3 to 0.7 eV under the conduction edge. ", "Zn 68 gains under 0.2 e of Bader charge in our DFT code's r²SCAN, or a tenth of the two trapped electrons, so it isn't counted as sharing them."], "nuclei": [{"nucleus": "¹⁷O of atom 124", "is": "the most changed O within 4 Å", "neighbours_(and_how_many_O_each_metal_has)": "In at 2.06 Å (5 O), In at 2.14 Å (5 O), In at 2.19 Å (6 O)", "from_the_defect_Å": 3.16, "in_the_perfect_film": "In at 2.11 Å (5 O), In at 2.18 Å (5 O), In at 2.28 Å (5 O), In at 2.46 Å (6 O)", "moved_from_there_Å": 0.33, "in_the_perfect_film_in_r²SCAN": {"C_Q_MHz": 2.65, "η": 0.72}, "C_Q_MHz": {"r²SCAN": 2.99, "LAK": 2.8, "HSE06": 3.08}, "η": {"r²SCAN": 0.34, "LAK": 0.35, "HSE06": 0.32}}, {"nucleus": "¹¹⁵In of atom 12", "is": "a metal with a share of the trapped electrons", "neighbours": "O at 2.15, 2.19 and 2.26 Å; nearest metal In at 2.97 Å", "from_the_defect_Å": 1.96, "in_the_perfect_film": "O at 2.07, 2.10, 2.12, 2.18 and 2.33 Å; nearest metal Zn at 3.03 Å", "moved_from_there_Å": 0.22, "s_electrons_gained_in_r²SCAN": 0.2, "in_the_perfect_film_in_r²SCAN": {"C_Q_MHz": 237, "η": 0.86}, "C_Q_MHz": {"r²SCAN": -301, "LAK": -312, "HSE06": -321}, "η": {"r²SCAN": 0.64, "LAK": 0.61, "HSE06": 0.61}}, {"nucleus": "⁶⁷Zn of atom 68", "is": "a metal that gains s electrons but holds little of the trapped ones", "neighbours": "O at 1.90, 1.94 and 1.97 Å; nearest metal Zn at 3.04 Å", "from_the_defect_Å": 2.55, "in_the_perfect_film": "O at 1.96, 2.01, 2.05 and 2.07 Å; nearest metal In at 3.00 Å", "moved_from_there_Å": 1.08, "s_electrons_gained_in_r²SCAN": 0.05, "in_the_perfect_film_in_r²SCAN": {"C_Q_MHz": 17.4, "η": 0.33}, "C_Q_MHz": {"r²SCAN": 44.7, "LAK": 45.6, "HSE06": 45.2}, "η": {"r²SCAN": 0.33, "LAK": 0.33, "HSE06": 0.36}}], "other_atoms_within_4_Å": {"columns": "the atom (and its neighbours), its distance from the defect in Å, C_Q in MHz in the perfect film in r²SCAN, the same here in r²SCAN, LAK and HSE06, and η here in r²SCAN", "rows": ["In 8 (4 O, was 5 O) 2.38 -297 161 149 170 0.55", "O 157 (In3Zn) 2.79 -1.94 -2.89 -2.72 -3.02 0.25", "In 10 (5 O) 2.83 297 346 340 -367 1.00", "O 81 (In3Zn) 2.90 -2.78 -1.58 -1.43 -1.67 0.78", "O 122 (InZn2, was InZn3) 2.97 2.88 4.17 3.92 4.36 0.52", "O 155 (InZn3, was InZn2) 3.02 2.22 -2.12 -2.03 -2.20 0.47", "O 125 (In2Zn2) 3.24 -1.83 2.23 2.19 2.29 0.80", "Zn 51 (4 O) 3.39 50.3 49.7 50.7 50.0 0.66", "Zn 63 (4 O) 3.40 20.8 -15.8 -16.1 -16.6 0.70", "O 158 (In2Zn) 3.42 5.27 5.25 4.87 5.51 0.42", "O 110 (In3, was In4) 3.47 2.37 4.90 4.59 5.07 0.40", "O 140 (In3Zn) 3.49 -1.83 -2.98 -2.88 -3.01 0.28", "O 84 (In3Zn, was In2Zn) 3.59 3.65 3.42 3.20 3.53 0.53", "Zn 48 (5 O) 3.64 -13.3 8.5 8.7 8.6 0.15", "O 128 (In2Zn2) 3.74 -0.66 -1.13 -1.07 -1.17 0.80"]}, "run_times": ["r²SCAN ground state, with core levels and field gradients, in VASP, 2 runs (161 to 162 atoms): 503 to 647 s each on 16 vCPUs (AMD EPYC, Intel Xeon).", "LAK ground state, with core levels and field gradients, in VASP (161 atoms): 1,063 s on 16 vCPUs (Intel Xeon).", "HSE06 ground state, with core levels and field gradients, in VASP (161 atoms): 2,559 s on 16 vCPUs (Intel Xeon)."]}